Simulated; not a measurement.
{"formula": "TiMnAu4", "space_group": "P4/mmm", "property": "magnetic ground state among collinear orders", "method": {"name": "r²SCAN", "program": "dft", "known_error": "On metals of V to Ni other than oxides and halides in our tests, it told rightly whether a magnet has a net moment or is an antiferromagnet in 82 of 96, made strong magnets' net moments 14% too large on average, and gave moments to 13 of 22 that have no magnetic order. Its competing phases and elements may have used any of our builds. Put on one zero, their energies agreed within 0.13 meV per atom in nine of ten, but about one magnetic run in fifty ended in another state."}, "notes": ["The moments are spins alone, and a site's is that within a sphere whose radius is about 0.4 of its atom's shortest bond.", "A label such as Au1 counts that element's sites, in the structure's order.", "The values with spin–orbit coupling rest on a further run, with no atom moved and the spins started along c. All the others leave it out.", "Moments that are too large can reverse the polarisation's sign, as they do in iron.", "In our tests r²SCAN made most magnetic metals' net moments too large, a few by over half. A weak moment can be several times too large, and even a large one may not be real."], "caution": "Some of these results are doubtful; see the notes after them.", "values": {"magnetic_order": "ferrimagnetic", "kind_of_order_is_decided_in_this_method": true, "net_moment_μB_per_formula_unit": 3.34, "magnetisation_T": 0.38, "site_moments_μB": {"Ti": -0.72, "Mn": 4.2, "Au1": 0.05}, "spin_polarisation_at_fermi_level_percent": -2, "with_spin_orbit": {"sizes_of_spin_moments_μB": {"Ti": 0.66, "Mn": 4.2}, "net_spin_moment_μB_per_formula_unit": 3.42}, "without_it_on_the_same_k_points": {"sizes_of_spin_moments_μB": {"Ti": 0.76, "Mn": 4.2}, "net_spin_moment_μB_per_formula_unit": 3.29}, "list_of_orders": [{"order": "parallel spins on Mn with Ti opposed", "energy_meV_per_magnetic_atom": 0}, {"order": "spins opposed in none of the Mn–Mn pairs at 3.42 Å, none at 4.83 Å and half at 8.68 Å", "energy_meV_per_magnetic_atom": 17.6}, {"order": "spins opposed in none of the Mn–Mn pairs at 3.42 Å, none at 4.83 Å and all at 8.68 Å", "energy_meV_per_magnetic_atom": 31}, {"order": "parallel spins", "energy_meV_per_magnetic_atom": 56}, {"order": "spins opposed in all of the Mn–Mn pairs at 3.42 Å, none at 4.83 Å and all at 8.68 Å", "energy_meV_per_magnetic_atom": 219}]}, "structure": {"cell": {"a": 3.417, "c": 8.679}, "sites": [["Ti", "1a", 0, 0, 0], ["Mn", "1d", 0.5, 0.5, 0.5], ["Au", "2g", 0, 0, 0.3382], ["Au", "2h", 0.5, 0.5, 0.1641]], "relaxed_in": "r²SCAN", "starting_structure": "a calculated one from the Alexandria database"}, "ground_state": {"method": "r²SCAN", "program": "dft", "energy_above_hull_meV_per_atom": 16}, "notes_on_the_results": {"notes": ["By their coarse meshes of k-points, the list's energies can be several meV off.", "The polarisation is averaged over about 0.1 eV, and is negative since it favours the minority spin.", "In a separate calculation of its elastic constants at 0 K, a strain lowered the structure's energy, so it came out mechanically unstable. These values are for it undistorted.", "This is the lowest state found from nine collinear starts. The list's distances and energies, per Mn, are from rougher runs with fewer k-points, on the structure relaxed from parallel spins. With the two compared states relaxed and with the full k-points, the best other state of short period whose large spins aren't parallel (spins opposed in none of the pairs at 3.42 Å, none at 4.83 Å and all at 8.68 Å) lies 30 meV per Mn higher. An order that turns over less often, as with two layers up and two down, or unevenly, as with one spin in four, lies closer to parallel spins, at +16.0 meV per Mn with the full k-points, but isn't counted as the best other state. The list leaves out further states, from +115 up."]}}